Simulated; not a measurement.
{"formula": "PdGeTe4", "space_group": "P2/m", "property": "one free layer's structure and bands, and the energy to peel it off the crystal", "method": {"name": "r²SCAN+rVV10", "program": "dft", "known_error": "In our tests its exfoliation energies lay within the wide scatter of measurements for three crystals and 35% under the one measurement for a fourth, and of gapless layers only graphene has been compared, whose work function it put 0.3 eV too low."}, "notes": ["Energies are for each Å² that the layer has in the crystal.", "The layer's values leave out spin–orbit coupling.", "The shortest contact between the crystal's layers is Te–Te.", "The layer was relaxed with about 14 Å of vacuum between its images, keeping its symmetry, and wasn't tested for distortions or unstable vibrations. Its cell is converged to about 0.3% by its stress, with any steps made between relaxations in fixed cells.", "The space group and the ground state are the bulk crystal's, as are the sizes of the errors in the later notes, though their warnings about the method hold for the layer too."], "values": {"exfoliation_energy_meV_per_Å2": 34.1, "exfoliation_energy_meV_per_atom": 163, "exfoliation_energy_without_relaxing_the_layer_meV_per_Å2": 44.1, "layer_band_gap_eV": 0.0, "layer_states_at_fermi_level_per_eV_per_atom": 0.49, "layer_work_function_eV": 4.98, "layer_magnetic_order": "none", "layer_thickness_between_outermost_nuclei_Å": 3.22, "layer_strain_when_freed_percent": {"least": -5.9, "greatest": -4.1}, "layer_spacing_in_the_crystal_Å": 5.33, "shortest_contact_between_layers_Å": 3.24}, "structure": {"free_layer": {"layer_group_in_its_standard_setting": "p2/m11", "cell": {"a": 3.849, "b": 6.733, "gamma": 90.0}, "columns": ["element", "x", "y", "height_Å"], "atoms": [["Pd", 0.0, 0.0, 0.0], ["Ge", 0.5, 0.5, 0.0], ["Te", 0.0, 0.6803, -1.612], ["Te", 0.5, 0.1587, -1.526], ["Te", 0.5, 0.8413, 1.526], ["Te", 0.0, 0.3197, 1.612]], "relaxed_in": "r²SCAN+rVV10"}, "bulk_crystal": {"cell": {"a": 5.333, "b": 4.09, "c": 7.023, "beta": 90.07}, "sites": [["Pd", "1a", 0, 0, 0], ["Ge", "1f", 0, 0.5, 0.5], ["Te", "2m", 0.2886, 0, 0.6815], ["Te", "2n", 0.2742, 0.5, 0.1539]], "relaxed_in": "r²SCAN+rVV10", "starting_structure": "a calculated one from the Alexandria database"}}, "ground_state": {"method": "r²SCAN+rVV10", "program": "dft", "energy_above_hull_meV_per_atom": 23, "magnetic_order": "none"}, "run_times": {"this_property": ["r²SCAN+rVV10 single point, 13 runs (6 atoms): from 12 s to 31 s (both of those: 1,456 k-points) on 16 vCPUs (AMD EPYC), summing to 4.5 min.", "r²SCAN+rVV10 single point, 2 runs (6 atoms, cell with vacuum): 22 s (135 k-points) and 24 s (112 k-points) on 4 vCPUs (AMD EPYC).", "r²SCAN+rVV10 relaxation in a fixed cell, 7 runs (6 atoms, 112 k-points, cell with vacuum): from 12 s (5 steps) to 19 s (6 steps) on 16 vCPUs (AMD EPYC), summing to 1.7 min.", "r²SCAN+rVV10 single point with band energies (6 atoms, 135 k-points, bands at 169 k-points, cell with vacuum): 15 s on 16 vCPUs (AMD EPYC).", "Together these used 1.8 vCPU-hours."]}}